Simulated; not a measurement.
{"formula": "Y2Ni2Al", "space_group": "C2/c", "property": "orbital make-up of the electronic states", "method": {"name": "r²SCAN, with Löwdin's projections of the states", "program": "our DFT code", "known_error": "In our tests on 61 crystals, our DFT code and VASP agreed within 0.05 eV on a centre and 1 point on a share nine times in ten, but another choice of orbitals often changes a share by 10 to 60% of itself, and typically moves a centre by 0.1 eV, or by 0.3 for an early metal's d and 0.7 for a metal's p."}, "notes": ["Our DFT code projects the states on free atoms' orbitals, made orthogonal by Löwdin's method, and our own script averages over energy, so counts and shares are approximate.", "A shell's centre is the mean energy of the middle 80% of its filled states, over all its element's atoms, and its marks are the means around their 10% and 90% points. Its count includes its share of the bonds, so a formally empty shell has one too.", "Energies are from the Fermi level, and states are counted down to −12 eV, or −17 for Y 4d and Al 3p. A shell may have gaps between its marks, so its centre is a mean and needn't be a level. Weight in a distant band can pull a mark far out, and the centre too.", "Densities of states are of both spins, and are converged to about 5%, except beside narrow peaks and in dips. Those at the Fermi level are averaged over about 0.1 eV, so beside a steep edge they take in its tail.", "The rest of the states lies in shells that aren't named, such as most elements' outer s, or in no orbital, as between the atoms. Most metals' empty p shells aren't projected on, so their neighbours' counts and shares take in part of that weight.", "The d shell of Y is wide enough to take in part of the neighbours' states, so its weight in the filled states and at the Fermi level can be too high."], "structure": {"cell": {"a": 9.321, "b": 5.385, "c": 7.684, "beta": 103.99}, "sites": [["Y", "8f", 0.1484, 0.1488, 0.148], ["Ni", "8f", 0.1351, 0.361, 0.5014], ["Al", "4e", 0, 0.6388, 0.25]], "relaxed_in": "r²SCAN", "starting_structure": "a calculated one from the Alexandria database"}, "values": {"filled_shells": {"Y 4d": {"electrons_per_atom": 2.1, "centre_eV": -2.17, "lower_mark_eV": -4.7, "upper_mark_eV": -0.3}, "Ni 3d": {"electrons_per_atom": 8.9, "centre_eV": -2.03, "lower_mark_eV": -2.9, "upper_mark_eV": -1.2}, "Al 3p": {"electrons_per_atom": 2.5, "centre_eV": -2.48, "lower_mark_eV": -4.6, "upper_mark_eV": -0.4}}, "states_at_the_fermi_level_per_eV_per_atom": 0.76, "mean_states_per_eV_per_atom_in_ranges_from_the_fermi_level": {"−1.5 to 0 eV": 0.83, "−0.3 to 0 eV": 0.66, "0 to 0.3 eV": 0.68, "0 to 1.5 eV": 0.83}, "shares_at_the_fermi_level_percent": {"Y 4d": 43, "Ni 3d": 25, "Al 3p": 18, "the rest": 14}, "states_at_the_fermi_level_per_eV_per_atom_of_its_element": {"Y 4d": 0.82, "Ni 3d": 0.48, "Al 3p": 0.69}}, "ground_state": {"method": "r²SCAN", "program": "our DFT code", "energy_above_hull_meV_per_atom": 0, "magnetic_order": "none"}, "notes_on_the_results": {"notes": ["Within 1.5 eV of the Fermi level the density of states, per eV and atom and averaged over about 0.1 eV, is highest (1.77) at −1.40 eV. Within 1.5 eV of the Fermi level it is lowest (0.60) at +0.25 eV."]}, "run_times": {"this_property": ["Our DFT code, r²SCAN single point with density of states (10 atoms, 320 k-points, 1,764-point k-mesh for the density of states): 43 s on 16 vCPUs (AMD EPYC)."]}}